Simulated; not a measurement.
{"formula": "TcAl4", "space_group": "Cm", "property": "orbital make-up of the electronic states", "method": {"name": "r²SCAN, with Löwdin's projections of the states", "program": "our DFT code", "known_error": "In our tests on 61 crystals, our DFT code and VASP agreed within 0.05 eV on a centre and 1 point on a share nine times in ten, but another choice of orbitals often changes a share by 10 to 60% of itself, and typically moves a centre by 0.1 eV, or by 0.3 for an early metal's d and 0.7 for a metal's p."}, "notes": ["Our DFT code projects the states on free atoms' orbitals, made orthogonal by Löwdin's method, and our own script averages over energy, so counts and shares are approximate.", "A shell's centre is the mean energy of the middle 80% of its filled states, over all its element's atoms, and its marks are the means around their 10% and 90% points. Its count includes its share of the bonds, so a formally empty shell has one too.", "Energies are from the Fermi level, and states are counted down to −12 eV, or −17 for Al 3p. A shell may have gaps between its marks, so its centre is a mean and needn't be a level. Weight in a distant band can pull a mark far out, and the centre too.", "Densities of states are of both spins, and are converged to about 5%, except beside narrow peaks and in dips. Those at the Fermi level are averaged over about 0.1 eV, so beside a steep edge they take in its tail.", "The rest of the states lies in shells that aren't named, such as most elements' outer s, or in no orbital, as between the atoms. Most metals' empty p shells aren't projected on, so their neighbours' counts and shares take in part of that weight."], "structure": {"cell": {"a": 5.161, "b": 17.501, "c": 5.11, "beta": 100.54}, "sites": [["Tc", "2a", 0, 0, 0], ["Tc", "4b", 0.1553, 0.3622, 0.6652], ["Al", "2a", 0.4941, 0, 0.8479], ["Al", "2a", 0.8387, 0, 0.485], ["Al", "4b", 0.165, 0.1191, 0.7751], ["Al", "4b", 0.2938, 0.2323, 0.4086], ["Al", "4b", 0.3173, 0.3739, 0.1878], ["Al", "4b", 0.3358, 0.0762, 0.3085], ["Al", "4b", 0.4662, 0.248, 0.9268]], "relaxed_in": "r²SCAN", "starting_structure": "a calculated one from the Materials Project"}, "values": {"filled_shells": {"Tc 4d": {"electrons_per_atom": 6.5, "centre_eV": -2.7, "lower_mark_eV": -5.1, "upper_mark_eV": -1.1}, "Al 3p": {"electrons_per_atom": 2.1, "centre_eV": -4.43, "lower_mark_eV": -8.7, "upper_mark_eV": -1.4}}, "states_at_the_fermi_level_per_eV_per_atom": 0.36, "mean_states_per_eV_per_atom_in_ranges_from_the_fermi_level": {"−1.5 to 0 eV": 0.29, "−0.3 to 0 eV": 0.32, "0 to 0.3 eV": 0.3, "0 to 1.5 eV": 0.37}, "shares_at_the_fermi_level_percent": {"Tc 4d": 45, "Al 3p": 43, "the rest": 12}, "states_at_the_fermi_level_per_eV_per_atom_of_its_element": {"Tc 4d": 0.81, "Al 3p": 0.19}}, "ground_state": {"method": "r²SCAN", "program": "our DFT code", "energy_above_hull_meV_per_atom": 0, "magnetic_order": "none"}, "notes_on_the_results": {"notes": ["Within 1.5 eV of the Fermi level the density of states, per eV and atom and averaged over about 0.1 eV, is highest (0.58) at the lower end of that range. Within 1.5 eV of the Fermi level it is lowest (0.10) at −0.70 eV."]}, "run_times": {"this_property": ["Our DFT code, r²SCAN single point with density of states (15 atoms, 7×7×7 k-mesh, 2,548-point k-mesh for the density of states): 89 s on 16 vCPUs (AMD EPYC)."]}}